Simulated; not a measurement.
{"formula": "LaScIrO6", "space_group": "P-31c", "property": "magnetic ordering temperature, exchange couplings and magnons", "method": {"name": "r²SCAN linear response, with a classical Monte Carlo", "program": "The DFT code and UppASD 6.0.2", "known_error": "On insulators it came within a fifth of the measured ordering temperature for 10 of 16 in our first test, but within a quarter for only 3 of 11 in a second, where it gave 0.5 to 5 times the measured one."}, "notes": ["These values belong to the calculated collinear order, which may well not be the real one, and another order would have others.", "The spins are turned slightly, with all the electrons free to relax, and the energy is mapped on E = −Σ J e·e over pairs of unit vectors, so a positive J favours parallel spins.", "The response is on a k-mesh of 64 points, with 372 empty bands and a smearing of 0.05 eV.", "The model leaves out anisotropy, which can hold a collinear order against a small gain.", "The Curie–Weiss temperature is much rougher than an ordering temperature, and can have the wrong sign where couplings compete.", "A coupling's neighbours are the number of such pairs that an atom of its first site has, on average.", "With the same couplings, quantum spins S would have mean-field and Curie–Weiss temperatures (S + 1)/S times as large as these classical ones.", "The values leave out spin–orbit coupling.", "The remaining notes are on the crystal's structure and ground state.", "With spin–orbit coupling a gap in r²SCAN is usually too narrow, so it needn't be nearer the real one than the gap without.", "The magnetic orders were compared without spin–orbit coupling, which is strong on Ir, and can change which is lowest.", "r²SCAN can choose the wrong magnetic order, or give one to a crystal that really has none."], "caution": "Some of these results are doubtful; see the notes after them.", "values": {"neel_temperature_K": null, "mean_field_temperature_K": null, "curie_weiss_temperature_K": -147, "model_keeps_the_order": false, "magnon_bandwidth_meV": null, "mean_spins_with_what_they_induce_μB": {"Ir": 2.89}, "chief_couplings": [{"pair": "Ir–Ir", "distance_Å": 5.29, "neighbours": 6, "spins": "67% opposed", "J_meV": -3.63}, {"pair": "Ir–Ir", "distance_Å": 6.0, "neighbours": 6, "spins": "33% opposed", "J_meV": -1.75}, {"pair": "Ir–Ir", "distance_Å": 8.0, "neighbours": 6, "spins": "opposed", "J_meV": -0.95}]}, "structure": {"cell": {"a": 5.294, "c": 10.319}, "sites": [["La", "2b", 0, 0, 0], ["Sc", "2c", "1/3", "2/3", 0.25], ["Ir", "2d", "2/3", "1/3", 0.25], ["O", "12i", 0.0238, 0.3765, 0.6442]], "relaxed_in": "r²SCAN", "starting_structure": "a calculated one from the Alexandria database"}, "ground_state": {"method": "r²SCAN", "program": "dft", "energy_above_hull_meV_per_atom": 20, "magnetic_order": "antiferromagnetic", "kind_of_order_is_decided_in_this_method": false}, "notes_on_the_results": {"notes": ["In this calculation it is an insulator. The moment on O (0.17 μB) counts as induced, and not as a spin.", "All of one atom's couplings add up to: Ir +9.04 meV. In such a sum each counts as positive where it favours this order. The model fades them out between 7 and 14 Å, and each sum is of the faded ones, though the chief couplings are given whole. Pairs that the crystal's symmetry relates have different couplings in this order, which no Heisenberg model on a rigid lattice would give. The couplings are therefore averaged, and then add up to: Ir +9.30 meV. In the model, parallel spins lie 24 meV per spin above this order, with the structure held.", "Cooled in UppASD, the model ends in a spiral or canted state, 0.64 meV per spin below this order. That gain is 12.1% of the cooled state's energy. In that state the Ir–Ir pairs at 5.29 Å that are parallel in this order have a mean cosine of −0.50, and the Ir–Ir pairs at 5.29 Å that are opposed in this order have a mean cosine of −0.50. That is for the averaged couplings. With those that were calculated, a small turn lowers this order's energy.", "In a classical Monte Carlo (UppASD) the cooled state orders at 11 K, against 41 K in mean field. Since that state isn't the collinear order that was calculated, neither of its temperatures is given as a value. Couplings from small turns may not hold so far from the calculated order, so they suggest only that turning some spins would lower it. In one direction its order has next to no stiffness, since its layers or chains are hardly coupled or since couplings cancel, and a lone layer or chain of such spins never quite orders. So the Monte Carlo's figure is only an estimate: the temperature at which the order spreads across the finite sample that was simulated, or across one of its layers. Whether and where the real crystal orders would depend on its anisotropy and on quantum fluctuations, which are left out.", "In our tests this response put near neighbours' couplings up to about 4 meV too far in favour of the order that it started from. With couplings as weak as these, that can decide whether the order is stable, and raise its temperature and its magnons' energies and speeds.", "The remaining notes are on the crystal's structure and ground state.", "The magnetic order is undecided, since the states that were compared may fill their orbitals differently.", "The ground state's band edges weren't searched for again with spin–orbit coupling, so its gap with that may be too wide.", "Without a U, the gap in r²SCAN of a compound with moments on an open d shell can be several times too narrow."]}, "run_times": {"this_property": ["r²SCAN single point (36 atoms, 36 k-points, spin-polarised, light settings): 13 s on 16 vCPUs (AMD EPYC).", "r²SCAN single point with exchange couplings (36 atoms, 64 k-points, spin-polarised): 18 min on 16 vCPUs (AMD EPYC).", "UppASD, classical Heisenberg Monte Carlo temperature scan with the model's ground state (4 spins and 172 couplings per cell, supercells of some thousands of spins): 2.5 min on 16 vCPUs (AMD EPYC).", "Together these used 5.5 vCPU-hours."]}}